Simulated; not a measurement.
{"formula": "NaLi2Sb", "space_group": "Fm-3m", "property": "electronic permittivity and Born charges", "method": {"name": "HSE06 perturbation theory, with the ions held, on the structure from r²SCAN", "program": "dft", "known_error": "In our tests of HSE06 on 19 crystals without moments, the electronic permittivity was typically 2% from the measured one, and at worst 35% too low."}, "notes": ["The indices and the reflectance, at normal incidence, hold well below the gap and above the vibrations, and the polarisability is by Clausius and Mossotti's relation.", "The structure's stability wasn't tested in HSE06.", "The values leave out spin–orbit coupling.", "The remaining notes are on the crystal's structure and ground state.", "With spin–orbit coupling a gap in r²SCAN is usually too narrow, so it needn't be nearer the real one than the gap without."], "caution": "Some of these results are doubtful; see the notes after them.", "structure": {"cell": {"a": 6.809}, "sites": [["Na", "4a", 0, 0, 0], ["Li", "8c", 0.25, 0.25, 0.25], ["Sb", "4b", 0.5, 0.5, 0.5]], "relaxed_in": "r²SCAN", "starting_structure": "a calculated one from the Materials Project"}, "values": {"electronic_permittivity": 8.02, "refractive_index": 2.83, "principal_refractive_indices": [2.831, 2.831, 2.831], "birefringence": 0.0, "reflectance_below_the_gap": 0.228, "electronic_polarisability_Å3_per_formula_unit": 13.2, "electronic_permittivity_tensor": [[8.02, 0, 0], [0, 8.02, 0], [0, 0, 8.02]], "born_charges_e": [{"site": "Na", "mean": 1.2}, {"site": "Li", "mean": 0.87}, {"site": "Sb", "mean": -2.94}]}, "ground_state": {"method": "r²SCAN", "program": "dft", "energy_above_hull_meV_per_atom": 0, "magnetic_order": "none"}, "notes_on_the_results": {"notes": ["Where the gap without exact exchange is narrow or closed, as it is here, HSE06's electronic permittivity can be far off.", "The remaining notes are on the crystal's structure and ground state.", "Without spin–orbit coupling, a narrow gap in r²SCAN of a compound of Sb, Te, Hg or Tl can be too wide as well as too narrow."]}, "run_times": {"this_property": ["HSE06 single point (4 atoms, 4×4×4 k-mesh): 5 s on 16 vCPUs (AMD EPYC).", "HSE06 DFPT permittivity and Born charges with their ground state (4 atoms, 4×4×4 k-mesh, 6×6×6 k-mesh for the field's response in a reduced basis, 8×8×8 k-mesh for the sum of the electric susceptibility, 3×3×3 k-mesh for the exact exchange in that response): 64 s on 16 vCPUs (AMD EPYC).", "Together these used 18 vCPU-minutes."]}}